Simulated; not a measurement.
{"material": "amorphous Hf₄₅Zr₂₃Si₁₈Al₁₄ oxynitride with 23% N", "nominal_atomic_percent": {"Al": 5.13, "Hf": 16.48, "N": 14.58, "O": 48.8, "Si": 6.59, "Zr": 8.42}, "how_its_cells_were_made": "The learned potential PET-MAD-S 1.6 cooled 6 melts of about 101 atoms (starting temperature 4000 to 4400 K) at 89 to 98 K/ps, with its pressure corrected to DFT's, to 45% of their starting temperature, and then to 300 K in a few ps. VASP, in r²SCAN+rVV10 without spin, then relaxed each glass's atoms and volume at 0 K. Springs kept the hot anions from pairing. So fast a quench leaves more disorder than a real glass has, and the composition may really crystallise or unmix.", "cell": "Number 2 of 6. One cell's values scatter about the glass's.", "atoms_in_the_cell": {"Al": 5, "Hf": 17, "N": 15, "O": 51, "Si": 7, "Zr": 9}, "structure": {"method": "A learned potential's quench, last relaxed in r²SCAN+rVV10 by our DFT code.", "cubic_cell_side_angstrom": 10.809, "positions_angstrom": {"Al": [[6.26, 10.65, 0.88], [4.27, 8.75, 6.25], [9.6, 4.51, 3.79], [10.55, 6.53, 6.43], [10.75, 0.37, 9.67]], "Hf": [[7.62, 2.02, 3.8], [9.99, 1.03, 6.44], [10.54, 2.18, 1.17], [10.75, 6.12, 0.35], [8.31, 4.08, 6.24], [2.81, 1.01, 7.51], [2.97, 7.26, 0.12], [3.84, 7.13, 3.84], [6.89, 0.2, 6.51], [7.11, 3.32, 0.29], [5.9, 4.47, 3.12], [2.45, 9.95, 1.99], [1.28, 9.4, 5.32], [10.37, 7.48, 3.24], [1.2, 3.71, 6.15], [9.78, 10.46, 2.65], [10.03, 3.22, 9.1]], "N": [[9.31, 1.59, 2.79], [10.31, 5.54, 2.49], [7.84, 4.07, 4.1], [9.31, 7.32, 7.53], [5.78, 6.79, 2.87], [1.52, 2.91, 1.93], [8.08, 1.92, 5.89], [9.13, 3.37, 0.11], [1.18, 7.17, 9.6], [3.45, 1.24, 2.41], [1.15, 5.58, 7.13], [1.2, 1.4, 6.03], [4.27, 1.42, 8.87], [2.82, 3.14, 7.34], [1.82, 5.98, 1.16]], "O": [[8.66, 10.09, 6.78], [5.12, 8.88, 4.58], [6.08, 3.73, 9.54], [10.17, 3.16, 6.93], [5.62, 9.52, 7.22], [6.57, 2.73, 2.13], [6.37, 1.36, 0.01], [2.88, 8.1, 5.29], [2.85, 9.76, 6.98], [5.69, 10.03, 10.09], [5.03, 6.99, 0.07], [0.48, 4.73, 9.61], [0.91, 8.96, 3.11], [7.93, 9.0, 8.98], [3.32, 8.1, 2.18], [2.31, 5.96, 4.15], [5.46, 2.54, 4.25], [6.75, 0.07, 4.3], [8.69, 4.76, 8.26], [6.66, 5.12, 1.19], [9.74, 5.31, 5.41], [3.66, 8.24, 9.03], [7.8, 10.14, 1.6], [0.15, 7.66, 5.15], [2.63, 3.25, 4.62], [4.46, 1.06, 6.0], [3.95, 4.07, 2.45], [0.2, 3.46, 4.21], [0.2, 9.38, 7.09], [5.27, 10.09, 2.2], [3.64, 3.03, 0.13], [7.16, 5.74, 6.21], [9.01, 6.71, 10.13], [10.27, 9.4, 9.29], [5.21, 4.37, 7.21], [6.81, 6.58, 8.75], [4.89, 5.28, 4.92], [4.9, 7.13, 6.88], [2.2, 9.27, 0.15], [9.75, 1.18, 8.44], [1.56, 0.17, 8.92], [9.89, 0.07, 0.44], [2.66, 10.56, 4.19], [10.53, 10.73, 4.58], [0.51, 2.04, 10.16], [6.84, 0.98, 8.28], [0.84, 0.43, 2.13], [3.07, 5.4, 9.28], [8.73, 8.64, 3.5], [7.21, 7.89, 1.04], [10.21, 8.02, 1.2]], "Si": [[9.38, 8.98, 7.86], [3.23, 2.76, 1.64], [1.55, 5.72, 8.75], [5.69, 0.79, 9.38], [5.59, 5.75, 6.41], [6.14, 6.68, 1.2], [8.41, 6.36, 8.62]], "Zr": [[1.59, 4.8, 2.78], [5.69, 8.21, 8.86], [4.15, 3.58, 9.11], [4.65, 0.5, 3.93], [1.76, 8.99, 8.73], [4.26, 3.2, 5.79], [6.7, 8.79, 3.14], [1.46, 1.59, 3.85], [8.81, 8.89, 0.01]]}}, "density": {"method": "The volume that VASP's r²SCAN+rVV10 gave after the learned potential's quench.", "known_error": "It was 4% from the measured density (root mean square) in 45 oxide glasses and dense films.", "g_per_cm3": 6.86}, "thermal_conductivity": {"method": "Calculated by the harmonic theory of Allen and Feldman, in r²SCAN+rVV10 without spin, by our plane-wave PAW DFT code. That relaxed the cell's atoms again at its volume, to 0.003 eV/Å, and found its force constants by perturbation theory, at 500 eV and Γ. They were interpolated to 4×4×4 wavevectors, with the long-ranged forces of the Born charges. A mode's diffusivity sums its couplings to the others by the heat flux, and we gave that sum's delta function a Gaussian's standard deviation of 1.2 meV, which is four spacings of the lower half of the modes. The modes have Bose–Einstein statistics, and the structure is frozen at every temperature. Anharmonicity, the long free paths of sound waves, any electrons' heat and a film's interfaces are left out.", "known_error": "It usually reads low, and it failed its check on films. For about 55 bulk oxide glasses at room temperature, it gave a median 0.8 of the measured value, and 0.65 to 1.1 for eight in ten. About a quarter of those were measured as diffusivities, which we multiplied by our own heat capacities. For 19 oxide and nitride films the median was 0.8 too, but that range was 0.5 to 1.6, and it predicted the changes between one laboratory's films no better than assuming none. In–Zn and In–Ga–Zn oxides read 0.45 to 0.75, and no oxide of Hf or Zr could be checked. Other temperatures are nearly unchecked, and the cold values can be much lower still, as Si₃N₄'s was at 100 K.", "at_300_k_w_per_m_k": 0.794, "along_x_y_and_z_at_300_k_w_per_m_k": [0.751, 0.783, 0.846], "by_temperature_w_per_m_k": {"100 K": 0.362, "150 K": 0.516, "200 K": 0.636, "250 K": 0.727, "300 K": 0.794, "400 K": 0.881, "500 K": 0.931, "600 K": 0.961}}, "dielectric_response": {"method": "Perturbation theory in r²SCAN+rVV10 by our DFT code, on a shifted 2×2×2 mesh, with the ions' part from the harmonic modes at Γ. One soft mode can dominate that part in a cell.", "known_error": "These weren't themselves checked against measurements. In 356 oxide cells both constants were a median 2% above those of a method in VASP, whose static constant erred by about 25% against measured oxides. That one was 1.6 to 1.8 times too high for five of nine films with much La or Zr, and only 0.4 to 0.6 of the four highest measured constants, those of Nb₂O₅, SrTa₂O₆, LaLuO₃ and a bismuth borate.", "electronic_dielectric_constant": 4.6, "static_dielectric_constant": 17.1, "mean_born_charges_e": {"Al": 2.94, "Hf": 4.79, "N": -2.93, "O": -2.39, "Si": 3.63, "Zr": 4.91}}, "run_times": ["r²SCAN+rVV10 relaxation, perturbation theory with a field and Allen–Feldman sums in our DFT code (104 atoms): 860 s on 16 vCPUs (AMD EPYC)."]}